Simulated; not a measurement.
{"formula": "CrBON", "space_group": "Pmc2_1", "property": "lattice thermal conductivity", "of": {"temperature_K": 600}, "method": {"name": "the phonons' Boltzmann equation with three-phonon, four-phonon and isotope scattering but none by spins, and wave-like tunnelling between branches, on forces from r²SCAN", "program": "The DFT code, phono3py 4.13 and FourPhonon 1.3, with our own scripts for the force constants", "known_error": "In our test of r²SCAN near 300 K on 44 crystals that are bonded in three dimensions, it lay typically 13% above single crystals' measured values and 50% above polycrystals', and one in ten was off by a factor of 2. None of those was a metal or a magnet, or held hydrogen."}, "notes": ["The conductivity is a mean over directions, for the perfect lattice as it is at 0 K, whether or not that survives to this temperature.", "The force constants were fitted to the forces in 86 randomly displaced supercells, with Born charges found by perturbation theory with PBEsol+U, on the crystal as relaxed in that, with a U of 2.8 eV on Cr.", "The forces are those of the antiferromagnetic state that was calculated, at 0 K. Heat that the spins carry is left out, and so is their scattering of phonons. That scattering would lower the lattice's part, above all where the spins are disordered. In our test at 300 K, MnF₂, MnO and MnTe, and NiO and Fe₂O₃ with a U, came out at 0.7 to 1.4 times their measured conductivities, but Cr₂O₃ at 3.4 times.", "The strongest bonds set the cubic forces' share, which says little of a loosely held atom.", "The carriers' medians are weighted by the heat that each mode carries, and that of the free path needn't be the product of the other two. These medians follow whichever modes still carry the heat, so more scattering can raise them.", "The carriers' speed along a direction is only its part that way, and the figures that name no direction are of the mean.", "Branches are counted from the lowest at each wavevector.", "The phonons' mesh has 1,377 wavevectors, and a listed mode's share of the heat is that of all its equivalent wavevectors together. The modes nearest Γ also stand for the longer waves that the mesh misses, so their shares, and those of the lowest frequencies, depend on the mesh.", "Tunnelling between branches is in the conductivity, and is left out of the shares of the heat and of the medians.", "The crystal is taken as perfectly ordered, and any mixing of its elements on one kind of site, as in a solid solution, would usually lower the conductivity, and greatly if their masses differ widely.", "The heat capacity and the diffusivity too are the vibrations' alone.", "Wavevectors q are in the reciprocal axes of the conventional cell.", "The remaining notes are on the crystal's structure and ground state.", "r²SCAN can choose the wrong magnetic order, or give one to a crystal that really has none."], "caution": "The crystal's structure or ground state is in some doubt; see the notes after the results.", "values": {"conductivity_W_per_m_K": 11, "conductivity_by_axis_W_per_m_K": {"a": 18, "b": 7.3, "c": 7.8}, "isotopically_pure_conductivity_W_per_m_K": 11, "conductivity_in_100_nm_grains_W_per_m_K": 9.5, "conductivity_by_axis_within_one_100_nm_grain_W_per_m_K": {"a": 16, "b": 5.7, "c": 6.6}, "frequency_below_which_heat_is_carried_in_100_nm_grains_cm-1": {"50%": 214, "90%": 585}, "percent_of_heat_by_the_lowest_three_branches_in_100_nm_grains": 48, "lattice_thermal_diffusivity_mm2_per_s": 2.6, "isochoric_heat_capacity_MJ_per_m3_K": 4.23, "heat_carriers": {"median_free_path_nm": 7.9, "median_speed_km_per_s": 4.2, "median_lifetime_ps": 1.9, "percent_of_heat_capacity_that_carries_half_the_heat": 4.1}, "heat_carriers_along_the_best_direction": {"median_speed_km_per_s": 3.7, "median_lifetime_ps": 1.8, "percent_of_heat_capacity_that_carries_half_the_heat": 4.1}, "heat_carriers_along_the_worst_direction": {"median_speed_km_per_s": 4.1, "median_lifetime_ps": 2.6, "percent_of_heat_capacity_that_carries_half_the_heat": 0.48}, "frequency_below_which_heat_is_carried_cm-1": {"50%": 196, "90%": 518}, "percent_of_heat_by_frequency_cm-1": {"0 to 100": 23, "100 to 200": 28, "200 to 300": 24, "300 to 400": 10, "400 to 500": 5, "500 to 600": 2, "600 to 700": 4, "over 700": 4}, "percent_of_heat_by_branch": {"1": 12, "2": 20, "3": 22, "4": 8, "5": 9, "6": 8, "7 to 24": 22}, "modes_that_carry_the_most_heat": [{"branch": 3, "at": "q = (0, 1/9, 0)", "equivalent_wavevectors": 2, "frequency_cm-1": 76, "speed_km_per_s": 11, "lifetime_ps": 17, "percent_of_heat": 2.9}, {"branch": 2, "at": "q = (0, 0, 1/9)", "equivalent_wavevectors": 2, "frequency_cm-1": 36, "speed_km_per_s": 4.4, "lifetime_ps": 36, "percent_of_heat": 1.3}, {"branch": 1, "at": "q = (1/17, 0, 0)", "equivalent_wavevectors": 2, "frequency_cm-1": 33, "speed_km_per_s": 4.3, "lifetime_ps": 42, "percent_of_heat": 1.2}, {"branch": 3, "at": "q = (0, 0, 1/9)", "equivalent_wavevectors": 2, "frequency_cm-1": 67, "speed_km_per_s": 7.8, "lifetime_ps": 11, "percent_of_heat": 1.2}, {"branch": 2, "at": "q = (0, 1/9, 1/9)", "equivalent_wavevectors": 4, "frequency_cm-1": 63, "speed_km_per_s": 5.7, "lifetime_ps": 12, "percent_of_heat": 1.1}, {"branch": 3, "at": "q = (1/17, 1/9, 1/9)", "equivalent_wavevectors": 8, "frequency_cm-1": 103, "speed_km_per_s": 8.1, "lifetime_ps": 3.2, "percent_of_heat": 1.1}, {"branch": 3, "at": "q = (0, 1/9, 1/9)", "equivalent_wavevectors": 4, "frequency_cm-1": 86, "speed_km_per_s": 9.0, "lifetime_ps": 4.4, "percent_of_heat": 1.0}, {"branch": 2, "at": "q = (1/17, 0, 0)", "equivalent_wavevectors": 2, "frequency_cm-1": 37, "speed_km_per_s": 5.3, "lifetime_ps": 20, "percent_of_heat": 0.9}], "heat_capacity_weighted_anharmonic_linewidth_percent_of_frequency": 3.3, "cubic_forces_at_classical_thermal_displacements_percent_of_harmonic": 17, "four_phonon_percent_of_heat_carrying_phonons_scattering": 10, "tunnelling_percent_of_conductivity": 4}, "structure": {"cell": {"a": 2.653, "b": 5.465, "c": 4.601}, "sites": [["Cr", "2a", 0, 0.1144, 0], ["B", "2b", 0.5, 0.3907, 0.4247], ["O", "2a", 0, 0.255, 0.5251], ["N", "2b", 0.5, 0.3708, 0.0893]], "relaxed_in": "r²SCAN", "starting_structure": "a calculated one from the Open Quantum Materials Database"}, "ground_state": {"method": "r²SCAN", "program": "dft", "energy_above_hull_meV_per_atom": 549, "magnetic_order": "antiferromagnetic"}, "notes_on_the_results": {"notes": ["The conductivity would be 12% higher without four-phonon scattering, and 3% lower in the relaxation-time approximation.", "Our own correction for the longest sound waves, which phono3py's mesh samples poorly, gives 7% of the conductivity.", "The grains' walls are taken to scatter every phonon. The conductivity in grains includes 0.48 W/(m K) of tunnelling, which was calculated again with the walls' scattering added to the modes' widths. The values by axis within one grain include tunnelling.", "Tunnelling isn't calculated again for the mean values without four-phonon scattering and with one isotope of each element, but is held at 0.48 W/(m K).", "By the fitted force constants, the lowest optical mode at Γ is 153 cm⁻¹, moving the atoms mostly along a, with 94% of its kinetic energy on Cr; and the lowest mode of the waves that double the cell, at q = (0, 1/2, 0), is 79 cm⁻¹, moving the atoms mostly along c, with 33% of its kinetic energy on O, 25% on N, 23% on Cr and 19% on B. A mode can be low because its atoms are heavy, so these shares needn't show which atom is held most loosely.", "A separate calculation of its harmonic spectrum, by frozen waves, found no imaginary mode at its own wavevectors.", "The remaining notes are on the crystal's structure and ground state.", "Another structure of this formula, one from OQMD in space group Pmc2_1 too but with its atoms arranged differently, lies 227 meV per atom below the crystal.", "Without a U, the gap in r²SCAN of a compound with moments on an open d shell can be several times too narrow."]}, "run_times": {"this_property": ["Drawing of randomly displaced supercells: 2 s on 4 vCPUs (AMD EPYC).", "r²SCAN single point, 90 runs (spin-polarised): from 10 s (48 atoms, 18 k-points) to 65 s (80 atoms, 24 k-points) on 16 vCPUs, summing to 33 min.", "PBEsol+U single point, 6 runs (16 atoms, spin-polarised): from 9 s (80 k-points) to 27 s (320 k-points) on 4 vCPUs (AMD EPYC), summing to 89 s.", "PBEsol+U search for the lowest filling of the orbitals, 2 runs (16 atoms, 24 k-points, spin-polarised, light settings): 9 to 10 s each on 4 vCPUs (AMD EPYC).", "PBEsol+U relaxation (16 atoms, 80 k-points, spin-polarised, 7 steps): 29 s on 4 vCPUs (AMD EPYC).", "PBEsol+U relaxation (16 atoms, 140 k-points, spin-polarised, 2 steps): 9 s on 16 vCPUs (AMD EPYC).", "PBEsol+U single point with band energies, 2 runs (16 atoms, 294 k-points, spin-polarised): 11 s (bands at 30 k-points) and 20 s (bands at 180 k-points) on 16 vCPUs (AMD EPYC).", "PBEsol+U single point with band energies (16 atoms, 294 k-points, bands at 10 k-points, spin-polarised): 20 s on 4 vCPUs (AMD EPYC).", "PBEsol+U DFPT permittivity and Born charges with their ground state (16 atoms, 160 k-points, further k-points of its own for the field's response, spin-polarised): 57 s on 16 vCPUs (AMD EPYC).", "phono3py and FourPhonon, phonon Boltzmann transport with three-phonon scattering and randomly sampled four-phonon processes, after a fit of force constants to given forces (8 atoms, 1,377 three-phonon q-points): 4.5 min on 16 vCPUs (AMD EPYC).", "Together these used 11 vCPU-hours."]}}